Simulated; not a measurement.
{"formula": "BaPd2S3", "space_group": "P4_12_12", "property": "spin–orbit splittings at the band edges", "method": {"name": "r²SCAN with spin–orbit coupling", "program": "dft", "known_error": "In our tests on 11 semiconductors with no atom heavier than tellurium, r²SCAN's split-off energies were typically 5% under the measured ones (in Carrier and Wei, arXiv:cond-mat/0403409), while its gaps are usually too narrow, and its spin splittings have had only one test against measurement (Sakano et al., arXiv:1205.3005)."}, "notes": ["The bands, and so the gap, were made self-consistent with spin–orbit coupling, with no atom moved.", "Coordinates of k are in the reciprocal axes of the conventional cell."], "values": {"r²SCAN_gap_without_the_coupling_eV": 0.89, "r²SCAN_gap_with_the_coupling_eV": 0.89, "valence_top_at": "Γ", "conduction_bottom_at": "near k = (0.33, 0.31, 0)", "valence_spin_splitting_meV": 0, "valence_spin_splitting_coefficient_α_eV_Å": "under 0.05", "conduction_spin_splitting_meV": 2}, "structure": {"cell": {"a": 6.755, "c": 12.565}, "sites": [["Ba", "4a", 0.1934, 0.1934, 0], ["Pd", "8b", 0.0018, 0.2507, 0.3747], ["S", "4a", 0.749, 0.749, 0], ["S", "8b", 0.1832, 0.2522, 0.7499]], "relaxed_in": "r²SCAN", "starting_structure": "a guess, made by putting other elements into a known structure and scaling its cell"}, "ground_state": {"method": "r²SCAN", "program": "dft", "energy_above_hull_meV_per_atom": 18, "magnetic_order": "none"}, "notes_on_the_results": {"notes": ["Without the coupling, neither edge is a threefold level that lies clear of the other bands, so no split-off energy is given.", "Spins at the valence edge: the band's two branches lie within 1 meV of each other. Near Γ they have no splitting that is linear in k, or one with a coefficient under 0.05 eV Å. The fit gives about 0.016, which is too small to be resolved here.", "Spins at the conduction edge: the band's two branches lie 2.0 meV apart. The edge is a valley away from the k-points at which time reversal makes them meet, so it has no linear coefficient.", "The remaining notes are on the crystal's structure and ground state.", "At its size, the gap in r²SCAN is typically 20 to 40% too narrow, by our tests, and can be under half the real one."]}, "run_times": {"this_property": ["r²SCAN+SOC single point with band energies (24 atoms, 36 k-points, with a search for the band edges over many further k-points): 83 s on 16 vCPUs (AMD EPYC)."]}}